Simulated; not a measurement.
{"material": "amorphous Bi₆₆Nb₃₄ oxide", "nominal_atomic_percent": {"Bi": 23.24, "Nb": 11.97, "O": 64.79}, "how_its_cells_were_made": "The learned potential PET-MAD-S 1.6 cooled 6 melts of about 100 atoms (starting temperature 3900 to 4400 K) at 85 to 97 K/ps, with its pressure corrected to DFT's, to 45% of their starting temperature, and then to 300 K in a few ps. VASP, in r²SCAN+rVV10 without spin, then relaxed each glass's atoms and volume at 0 K. Springs kept the hot anions from pairing. So fast a quench leaves more disorder than a real glass has, and the composition may really crystallise or unmix.", "cell": "Number 5 of 6. One cell's values scatter about the glass's.", "atoms_in_the_cell": {"Bi": 22, "Nb": 12, "O": 63}, "structure": {"method": "A learned potential's quench, last relaxed in r²SCAN+rVV10 by our DFT code.", "cubic_cell_side_angstrom": 11.616, "positions_angstrom": {"Bi": [[3.66, 6.2, 9.64], [9.7, 2.25, 0.84], [3.55, 1.45, 8.76], [1.27, 9.5, 2.76], [6.95, 0.79, 2.63], [1.87, 7.51, 6.29], [0.07, 3.39, 6.13], [7.23, 6.94, 5.21], [10.75, 0.54, 4.31], [10.59, 6.26, 3.49], [8.15, 3.34, 4.64], [7.3, 7.54, 8.89], [6.89, 11.35, 6.06], [1.38, 6.06, 0.88], [5.19, 7.73, 0.57], [11.24, 9.99, 10.95], [7.31, 1.19, 9.15], [3.04, 1.18, 4.12], [10.12, 8.72, 6.47], [3.93, 2.96, 1.17], [4.04, 4.8, 5.23], [3.68, 11.34, 0.32]], "Nb": [[6.95, 4.42, 10.99], [4.69, 9.06, 3.8], [0.73, 3.23, 2.7], [4.09, 9.36, 8.48], [1.49, 11.38, 6.86], [8.9, 9.55, 2.93], [6.13, 4.4, 7.76], [9.32, 4.05, 8.52], [9.03, 7.42, 0.27], [11.21, 6.87, 9.6], [10.77, 0.67, 8.53], [7.5, 10.41, 11.56]], "O": [[8.35, 5.72, 0.22], [5.81, 7.72, 3.27], [3.23, 7.55, 7.98], [4.45, 3.8, 7.09], [5.41, 10.61, 4.64], [7.97, 0.55, 0.52], [9.88, 4.64, 6.9], [5.83, 6.08, 10.91], [1.11, 2.15, 4.45], [3.44, 8.21, 4.85], [4.62, 1.07, 1.85], [11.6, 1.1, 6.71], [2.16, 5.41, 6.0], [3.67, 1.74, 11.01], [7.82, 5.39, 8.95], [8.99, 0.49, 7.97], [8.34, 2.54, 2.51], [11.36, 7.57, 7.85], [1.41, 6.78, 9.98], [10.68, 0.37, 10.43], [10.77, 9.83, 3.08], [5.6, 9.36, 7.52], [10.97, 7.3, 11.61], [2.89, 0.95, 6.4], [9.93, 2.37, 5.26], [3.8, 9.56, 2.26], [9.38, 7.75, 9.83], [11.46, 10.56, 8.01], [2.12, 1.98, 2.06], [1.09, 10.71, 5.18], [8.48, 8.77, 4.58], [8.66, 5.78, 4.28], [3.98, 11.02, 9.47], [7.74, 3.06, 7.79], [11.15, 3.93, 1.41], [7.35, 8.32, 11.44], [11.13, 7.44, 5.14], [9.07, 7.68, 2.15], [5.9, 0.75, 7.63], [8.73, 11.41, 3.62], [1.07, 10.26, 0.78], [2.02, 4.58, 2.38], [5.8, 3.65, 9.59], [11.44, 4.33, 4.16], [10.65, 5.15, 9.56], [1.56, 0.79, 8.75], [10.58, 2.63, 8.64], [2.62, 9.9, 7.39], [9.44, 9.71, 0.51], [6.24, 3.54, 0.77], [6.72, 4.82, 5.99], [5.57, 6.18, 8.05], [11.07, 1.53, 2.44], [7.68, 10.56, 9.74], [6.87, 1.51, 4.88], [1.11, 7.44, 2.44], [7.27, 9.96, 2.06], [8.42, 7.52, 7.01], [8.47, 3.34, 10.48], [3.95, 3.04, 4.12], [3.4, 6.48, 0.37], [5.63, 10.53, 0.06], [4.42, 8.22, 10.11]]}}, "density": {"method": "The volume that VASP's r²SCAN+rVV10 gave after the learned potential's quench.", "known_error": "It was 4% from the measured density (root mean square) in 45 oxide glasses and dense films.", "g_per_cm3": 7.12}, "thermal_conductivity": {"method": "Calculated by the harmonic theory of Allen and Feldman, in r²SCAN+rVV10 without spin, by our plane-wave PAW DFT code. That relaxed the cell's atoms again at its volume, to 0.003 eV/Å, and found its force constants by perturbation theory, at 500 eV and Γ. They were interpolated to 4×4×4 wavevectors, with the long-ranged forces of the Born charges. A mode's diffusivity sums its couplings to the others by the heat flux, and we gave that sum's delta function a Gaussian's standard deviation of 0.89 meV, which is four spacings of the lower half of the modes. The modes have Bose–Einstein statistics, and the structure is frozen at every temperature. Anharmonicity, the long free paths of sound waves, any electrons' heat and a film's interfaces are left out.", "known_error": "It usually reads low, and it failed its check on films. For about 55 bulk oxide glasses at room temperature, it gave a median 0.8 of the measured value, and 0.65 to 1.1 for eight in ten. About a quarter of those were measured as diffusivities, which we multiplied by our own heat capacities. For 19 oxide and nitride films the median was 0.8 too, but that range was 0.5 to 1.6, and it predicted the changes between one laboratory's films no better than assuming none. In–Zn and In–Ga–Zn oxides read 0.45 to 0.75, and no oxide of Hf or Zr could be checked. Other temperatures are nearly unchecked, and the cold values can be much lower still, as Si₃N₄'s was at 100 K.", "cautions": ["Some of these results are doubtful; see the notes after them."], "at_300_k_w_per_m_k": 0.546, "along_x_y_and_z_at_300_k_w_per_m_k": [0.583, 0.496, 0.56], "by_temperature_w_per_m_k": {"100 K": 0.292, "150 K": 0.386, "200 K": 0.457, "250 K": 0.509, "300 K": 0.546, "400 K": 0.593, "500 K": 0.62, "600 K": 0.636}, "notes_on_the_results": {"cautions": ["In this cell, some interpolated modes away from Γ are imaginary, and are left out."]}}, "dielectric_response": {"method": "Perturbation theory in r²SCAN+rVV10 by our DFT code, on a shifted 2×2×2 mesh, with the ions' part from the harmonic modes at Γ. One soft mode can dominate that part in a cell.", "known_error": "These weren't themselves checked against measurements. In 356 oxide cells both constants were a median 2% above those of a method in VASP, whose static constant erred by about 25% against measured oxides. That one was 1.6 to 1.8 times too high for five of nine films with much La or Zr, and only 0.4 to 0.6 of the four highest measured constants, those of Nb₂O₅, SrTa₂O₆, LaLuO₃ and a bismuth borate.", "electronic_dielectric_constant": 5.03, "static_dielectric_constant": 31.7, "mean_born_charges_e": {"Bi": 4.27, "Nb": 5.91, "O": -2.62}}, "run_times": ["r²SCAN+rVV10 relaxation, perturbation theory with a field and Allen–Feldman sums in our DFT code (97 atoms): 947 s on 16 vCPUs (Intel Xeon)."]}